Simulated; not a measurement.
{"formula": "CaLaAgTe3", "space_group": "P2_1/m", "property": "point defect", "of": {"defect": "F on Te's site", "site": ["Te", "2e", 0.5815, 0.25, 0.3374]}, "method": {"name": "r²SCAN+rVV10 supercell at one k-point, searched from several starting structures in PBEsol, corrected for its size, and set against HSE06's band edges", "program": "VASP 6.6.1, with our DFT code for the band edges and the permittivity, and pydefect 0.10.1 for the correction"}, "notes": ["Charges from +1 to −1 were calculated, in a supercell of 48 atoms whose images lie 11.7 Å apart. There, at one mean-value k-point, away from Γ, VASP relaxed 13 defect structures with PBEsol, and then, with r²SCAN+rVV10, the best at each charge that the defect held. A relaxation stops, often at its first step in the second functional, once it is predicted to gain under 4 meV more in the first or 8 meV in the second, and that gain is counted. One that runs out of steps may have up to 50 meV left. The size correction (after Kumagai and Oba) uses a static permittivity of 12.6 to 17.5 by axis. Of three sites it is on the one that is lowest at a charge of +1, by 0.14 and 0.66 eV in PBEsol. Its other charges were started only there, and on another site its levels may differ.", "F₂ is taken as no richer than at 1000 K and 1 bar, and all else is at 0 K.", "Only the nearest neighbours are listed, so longer bonds may be left out.", "The remaining notes are on the crystal's structure and ground state.", "r²SCAN+rVV10 puts Cu's and Ag's filled d levels too high, so such a compound's gap is typically 0.6 to 1.1 eV too narrow, and can close.", "With spin–orbit coupling a gap in r²SCAN+rVV10 is usually too narrow, so it needn't be nearer the real one than the gap without."], "caution": "Some of these results are doubtful; see the notes after them.", "values": {"host_band_gap_eV": 1.25, "stable_charges": [1, 0], "transition_levels": [{"charges": "+1/0", "above_valence_band_eV": 1.23, "below_conduction_band_eV": 0.02, "kind": "shallow donor"}], "formation_energy_with_fermi_level_at_valence_band_top_eV": {"+1": 1.18, "0": 2.41}, "formation_energy_with_fermi_level_in_mid_gap_eV": 1.81, "growth_for_these_energies": {"favours_the_defect": "most", "chemical_potentials_from_elements_at_0_K_eV": {"F": -4.66, "Te": -0.29}, "in_equilibrium_with": ["the phases into which the crystal would decompose, in its place", "solid LaTe₂ from the Materials Project", "solid LaTeF from OQMD"]}}, "structure": {"cell": {"a": 8.944, "b": 4.37, "c": 9.805, "beta": 102.97}, "sites": [["Ag", "2e", 0.0803, 0.25, 0.0794], ["Ca", "2e", 0.6685, 0.25, 0.6651], ["La", "2e", 0.1865, 0.25, 0.7419], ["Te", "2e", 0.0867, 0.25, 0.3697], ["Te", "2e", 0.5815, 0.25, 0.3374], ["Te", "2e", 0.7459, 0.25, 0.9963]], "relaxed_in": "r²SCAN+rVV10", "starting_structure": "a calculated one from the Alexandria database"}, "ground_state": {"method": "r²SCAN+rVV10", "program": "our DFT code", "energy_above_hull_meV_per_atom": 21, "magnetic_order": "none"}, "notes_on_the_results": {"notes": ["Aligned by the mean electrostatic potential, HSE06's valence-band top lies 0.23 eV below r²SCAN+rVV10's, and its conduction-band bottom 0.07 eV above r²SCAN+rVV10's, whose gap is 0.95 eV with the supercell's settings. These values leave out spin–orbit coupling, which narrows the ground state's gap by 0.20 eV. Unless it is said below, a deep level stays put while those edges move, so its depth changes by that edge's shift.", "The level (+1/0) is shallow: no deeper state of its electron was found by a search that began in PBEsol, and a hydrogen-like model with a calculated band mass of 0.41 free-electron masses binds it by roughly 0.025 eV.", "At a charge of +1, it has 2 La at 2.39 Å, where Te had 3 Ca at 3.13 Å and 2 La at 3.23 Å (of which 3 Ca are now 3.55 to 4.18 Å away), and lies 1.1 Å off the site.", "These energies put the crystal 21 meV per atom above its competing phases of other formulas, which is within the functional's error, so it is taken as level with them, which narrows the chemical potentials' range or fixes them.", "Much of the conduction-band bottom lies on La, whose 4f levels r²SCAN+rVV10 misplaces, so the defect's levels are less sure than usual. At a charge of −1 the extra electrons spread widely from each of the search's usual starting structures that settled in PBEsol, whose conduction band lies too low. So four distorted starting structures were relaxed again at a k-point where that band lies 0.46 eV higher. None gave a settled structure with those electrons localised in the gap. A DX centre isn't ruled out."], "on_the_method": {"known_error": "Twenty donors' levels were 0.15 eV from measured ones on average, but the seven deeper than 0.1 eV were 0.4 off and the worst 1.4; formation energies were 0.5 eV off for Schottky and Frenkel pairs, nearly all in halides, and a like calculation of neutral oxygen vacancies was 0.8 eV off."}}, "run_times": {"this_property": ["Our DFT code, r²SCAN single point, 2 runs (12 atoms): 14 s (24 k-points) and 23 s (100 k-points) on 4 vCPUs (AMD EPYC).", "Our DFT code, r²SCAN single point with band energies, 2 runs (12 atoms, 72 k-points): 11 s (bands at 33 k-points) and 19 s (bands at 124 k-points) on 16 vCPUs (AMD EPYC).", "Our DFT code, r²SCAN single point with band energies, 2 runs (12 atoms): 15 s (48 k-points, bands at 4 k-points) and 20 s (72 k-points, bands at 22 k-points) on 4 vCPUs.", "Our DFT code, HSE06 single point with band energies (12 atoms, 48 k-points, bands at 3 k-points): 2.3 min on 32 vCPUs (Intel Xeon).", "Our DFT code, HSE06 single point (12 atoms, 48 k-points): 97 s on 32 vCPUs (Intel Xeon).", "Our DFT code, r²SCAN DFPT Γ-point phonons, permittivity and Born charges with their ground state (12 atoms, 72 k-points, further k-points of its own for the field's response): 1.9 min on 16 vCPUs (AMD EPYC).", "pydefect, finite-size charge corrections, 11 runs: 2 to 3 s each on 4 vCPUs (AMD EPYC), summing to 29 s.", "Its runs, timed or not, include those on the perfect crystal, and any on an element, but not those behind its hull of competing phases."]}}